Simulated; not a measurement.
{"formula": "TlTmS2", "space_group": "R-3m", "property": "Seebeck coefficient against doping and temperature", "of": {"carriers": "holes"}, "method": {"name": "Boltzmann equation at a constant relaxation time, on HSE06's bands without spin–orbit coupling, as our own script fitted them to its levels and r²SCAN's", "program": "Our DFT code and BoltzTraP2 26.3.1", "known_error": "In our only tests with gaps over 1 eV in r²SCAN, on three oxides and TiCoSb, whose gaps reach 2.2 eV, it fell short of all 14 measured coefficients, typically by a third. Those tests were with spin–orbit coupling."}, "notes": ["BoltzTraP2 interpolated the bands from 208 k-points that symmetry leaves distinct, and misses further points near the edges by about 1 meV.", "Each mass is that of one parabolic band with as many holes and the same conductivity or Seebeck coefficient.", "The values without an axis are for grains of all orientations side by side.", "While one sign of carrier conducts, the coefficient depends on how the relaxation time changes with energy, and not on its length. The second set of values has scattering in proportion to the density of states, which in doped crystals missed measurements by more, nearly always falling short, and sometimes had the wrong sign.", "The highest power factor is sought among the dopings of 10¹⁷ to 10²¹ per cm³ that give the coefficient the carriers' own sign, and leave the Fermi level within 0.5 eV of the gap.", "Doping only moves the Fermi level in the static crystal's bands, which is crude at 10²¹ per cm³. Phonon drag and polarons are left out, and whether the crystal can be so doped or so heated isn't calculated.", "The remaining notes are on the crystal's structure and ground state.", "Tm is calculated as trivalent, with its 4f electrons held in the core, so their moment and levels are left out. Its PAW file is pslibrary's, regenerated with an added f projector that was set by agreement with VASP.", "Tm's empty 4f level may really lie below the conduction band, and narrow the gap.", "The gap in r²SCAN+rVV10 is typically 20 to 30% too narrow, by our tests.", "With spin–orbit coupling a gap in r²SCAN+rVV10 is usually too narrow, so it needn't be nearer the real one than the gap without.", "The ground state's values with spin–orbit coupling are our DFT code's without it, plus the changes that VASP finds in r²SCAN, since our DFT code can't add it with our PAW files that hold 4f electrons in the core."], "caution": "Some of these results are doubtful; see the notes after them.", "structure": {"cell": {"a": 3.925, "c": 22.396}, "sites": [["Tl", "3a", 0, 0, 0], ["Tm", "3b", 0, 0, 0.5], ["S", "6c", 0, 0, 0.2323]], "relaxed_in": "r²SCAN+rVV10", "starting_structure": "a calculated one from the Materials Project"}, "values": {"net_doping_per_cm3": [1e+18, 1e+19, 1e+20, 1e+21], "seebeck_coefficient_microvolt_per_K": {"300 K": [371, 184, 56, null], "600 K": [463, 269, 106, null], "900 K": [519, 323, 147, null]}, "seebeck_coefficient_with_scattering_by_density_of_states_microvolt_per_K": {"300 K": [320, 140, 30, null], "600 K": [409, 217, 63, null], "900 K": [462, 266, 95, null]}, "seebeck_coefficient_by_axis_microvolt_per_K": {"a": {"300 K": [374, 187, 59, null], "600 K": [468, 275, 112, null], "900 K": [528, 332, 156, null]}, "c": {"300 K": [370, 183, 53, null], "600 K": [460, 266, 101, null], "900 K": [514, 318, 141, null]}}, "conductivity_over_relaxation_time_1e18_per_ohm_m_s": {"300 K": [0.084, 0.83, 7.3, null], "600 K": [0.079, 0.78, 7.1, null], "900 K": [0.074, 0.73, 6.8, null]}, "conductivity_over_relaxation_time_by_axis_1e18_per_ohm_m_s": {"a": {"300 K": [0.046, 0.45, 4.2, null], "600 K": [0.044, 0.44, 4.2, null], "900 K": [0.043, 0.43, 4.1, null]}, "c": {"300 K": [0.16, 1.6, 13, null], "600 K": [0.15, 1.5, 13, null], "900 K": [0.14, 1.3, 12, null]}}, "fermi_level_below_the_valence_band_top_eV": {"300 K": [-0.05, 0.03, 0.18, null], "600 K": [-0.15, -0.02, 0.17, null], "900 K": [-0.28, -0.09, 0.15, null]}, "conductivity_mass_in_electron_masses": {"300 K": [0.33, 0.34, 0.38, null], "600 K": [0.36, 0.36, 0.4, null], "900 K": [0.38, 0.38, 0.42, null]}, "seebeck_mass_in_electron_masses": {"300 K": [0.39, 0.39, 0.41, null], "600 K": [0.4, 0.4, 0.41, null], "900 K": [0.41, 0.41, 0.42, null]}, "highest_power_factor_over_relaxation_time_1e10_W_per_m_K2_s": {"300 K": 3.0, "600 K": 8.1, "900 K": 15}, "doping_at_that_power_factor_per_cm3": {"300 K": 2e+19, "600 K": 6e+19, "900 K": 1e+20}, "seebeck_coefficient_at_that_power_factor_microvolt_per_K": {"300 K": 136, "600 K": 135, "900 K": 135}, "gap_of_these_bands_eV": 1.86}, "ground_state": {"method": "r²SCAN+rVV10", "program": "our DFT code", "energy_above_hull_meV_per_atom": 0, "magnetic_order_without_4f_moments": "none"}, "notes_on_the_results": {"notes": ["The bands are r²SCAN's, corrected by a fit to HSE06's own levels at 58 k-points. Near the edges the fit misses a point that is left out of it by about 1 meV, on average.", "The bands have a gap of 1.86 eV, against a gap of 1.58 eV in r²SCAN. The 4f electrons of Tm are held in the core. That leaves out their moments, which would scatter the carriers, and their levels, which may lie in the gap and trap them.", "Within 0.3 eV of their top, the valence bands have maxima at the zone-boundary point k = (0, 0, 1.5) (one valley). Here k is in the reciprocal axes of the conventional cell. Valleys with a barrier of under 15 meV between them count as one.", "These bands leave out spin–orbit coupling, which our DFT code can't give with the PAW files that we made to hold 4f in the core. It would change the coefficient wherever it splits or moves a band's edge. In VASP's r²SCAN, the bands have a gap of 1.47 eV with it, and a gap of 1.58 eV without.", "A null Seebeck coefficient at one doping is where the Fermi level would lie over 0.5 eV beyond the gap, which wasn't calculated.", "The remaining notes are on the crystal's structure and ground state.", "The ground state's band edges weren't searched for again with spin–orbit coupling, so its gap with that may be too wide."]}, "run_times": {"this_property": ["Our DFT code, r²SCAN single point, 2 runs (4 atoms): 5 s (100 k-points) and 7 s (400 k-points) on 4 vCPUs (AMD EPYC).", "Our DFT code, r²SCAN single point with band energies, 9 runs (4 atoms, 100 k-points): from 5 s (bands at 12 k-points) to 10 s (bands at 116 k-points) on 4 vCPUs (AMD EPYC), summing to 59 s.", "Gaussian-process model of a hybrid's correction to the bands, 3 runs: 1 s each on 4 vCPUs (Intel Xeon), summing to 3 s.", "Our DFT code, HSE06 single point with band energies, 2 runs (4 atoms, 50 k-points, light settings): 48 s (bands at 20 k-points) and 74 s (bands at 28 k-points) on 16 vCPUs (AMD EPYC).", "BoltzTraP2, band interpolation and Boltzmann transport (4 atoms, 3 bands, 208 irreducible k-points): 12 s on 4 vCPUs (Intel Xeon).", "BoltzTraP2, band interpolation and search for valleys (4 atoms, 3 bands, 208 irreducible k-points): 10 s on 4 vCPUs (Intel Xeon).", "Together these used 39 vCPU-minutes."]}}